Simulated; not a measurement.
{"formula": "HfRuSb", "space_group": "F-43m", "property": "phonon-limited electrical resistivity", "method": {"name": "Harmonic phonons and their coupling to the electrons by linear response in PBEsol, with spin–orbit coupling, and then the Boltzmann equation, whose result our own script scales to the converged plasma energy", "program": "dft", "known_error": "In our tests on 16 heavy metals it gave 0.6 to 1.3 times the measured resistivities, and typically 0.85 times."}, "notes": ["The mesh of phonons stands for a supercell 13 Å wide. The electrons' smearing of 0.4 eV, with which the phonons were calculated, can hide a weak charge-density wave. For the sums over the Fermi surface, the phonons and their coupling were interpolated onto a much denser mesh.", "Spin fluctuations are left out, and if they are strong here they would add to the resistivity.", "In our tests on 19 superconductors, which were without spin–orbit coupling, λ in PBEsol missed the value inferred from experiment by a factor of 1.4 on average.", "It's in PBEsol since we don't run r²SCAN's linear response with spin–orbit coupling."], "caution": "Some of these results are doubtful; see the notes after them.", "structure": {"cell": {"a": 6.283}, "sites": [["Hf", "4a", 0, 0, 0], ["Ru", "4c", 0.25, 0.25, 0.25], ["Sb", "4b", 0.5, 0.5, 0.5]], "relaxed_in": "r²SCAN", "starting_structure": "a calculated one from the Materials Project"}, "values": {"resistivity_300K_microohm_cm": 49, "resistivity_rise_300K_percent_per_K": 0.35, "resistivity_77K_microohm_cm": 8.7, "resistivity_of_8nm_wire_along_best_of_three_axes_300K_microohm_cm": 63, "current_weighted_mean_free_path_300K_nm": 2.3, "drude_lifetime_300K_fs": 6.1, "electronic_thermal_conductivity_by_wiedemann_franz_300K_W_per_m_K": 15, "plasma_energy_eV": 4.0, "root_mean_square_fermi_speed_1e6_m_per_s": 0.33, "states_of_both_spins_at_fermi_level_per_eV_per_atom": 1.13, "electron_phonon_coupling_lambda": 0.62, "transport_electron_phonon_coupling": 0.65, "phonon_energy_below_which_half_of_the_transport_coupling_lies_meV": 16, "phonon_energy_below_which_half_of_the_resistivity_at_77K_lies_meV": 11}, "ground_state": {"method": "r²SCAN", "program": "dft", "energy_above_hull_meV_per_atom": 58, "magnetic_order": "none"}, "notes_on_the_results": {"notes": ["The values aren't for the structure given, but for the one to which it relaxes again in PBEsol without spin–orbit coupling, where its volume is 1.7% smaller.", "In μΩ cm, the resistivity is 1207 times the transport coupling, λ_tr, over the square of the plasma energy in eV, times 0.97 for how fully 300 K excites the phonons, and times 1.05 for the rest: the current favours the states that scatter least, and the bands change within kT of the Fermi level. The rise with temperature and the value at 77 K are by Ziman's formula, which at 77 K lay 10 to 80% above the full Boltzmann equation in our tests.", "The mean free path is so short that a real crystal's resistivity would begin to saturate, below the value given. The wire is a square one along an edge of the cubic cell, whose walls scatter every electron diffusely. Wires in other directions may differ: in our two tests on cubic metals, they gave up to 7% more in NiAl, and about twice as much in ReO₃.", "The mean free path isn't scaled to the converged plasma energy, and its convergence with the mesh for the Fermi surface wasn't checked. With an eighth of the points on the mesh for the Fermi surface, the resistivity comes out within 1%, and the wire's differs by under 1%. The full mesh's density of states is within 3% of the converged one. The phonons' own mesh wasn't refined. The phonons were calculated directly at none of the wavevectors that would double the primitive cell, so an instability there could be missed."]}, "run_times": {"this_property": ["PBEsol single point (3 atoms, 5×5×5 k-mesh): 5 s on 4 vCPUs (AMD EPYC).", "PBEsol relaxation, 2 runs (3 atoms): 7 s (9×9×9 k-mesh, 5 steps) and 15 s (15×15×15 k-mesh, 3 steps) on 4 vCPUs (AMD EPYC).", "PBEsol+SOC DFPT electron–phonon coupling with its ground state, Boltzmann resistivity and Eliashberg equations (3 atoms, 9×9×9 k-mesh, 3×3×3 q-mesh, 22×22×22 fine k- and q-mesh): 5.6 min on 60 vCPUs (AMD EPYC).", "Together these used 5.6 vCPU-hours."]}}